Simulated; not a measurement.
{"material": "amorphous SiO₂/largely crystalline HfO₂ with an oxide layer of 50% Dy and 50% La", "family": "dipole layers between amorphous silica and largely crystalline hafnia", "design": {"dopant": "La", "codopant": "Dy", "share": 50}, "added_cations_1e14_per_cm2": {"Dy": 3.63, "La": 3.63}, "method": "Learned potentials made this structure. NEP89 quenched the two films, and PET-MAD relaxed them, and then, with every mass set to 25 u, melted the middle of the stack at 5000 K, held it at 3200 K for 4.5 ps, cooled it to 1400 K in 9 ps and then to 100 K, and relaxed it. r²SCAN in our DFT code at 500 eV (PAW, Γ point, dipole correction) then relaxed it for up to 12 steps, towards 0.12 eV/Å. Atoms tagged 0 stayed where the potentials put them, and those tagged 2 moved as one body. The undoped stacks' and crystalline oxides' values were calculated beforehand in our DFT code, with the same PAW files. A threshold shift is the vacuum step of a blank, which is the same stack with a layer of HfO₂, less this stack's. The learned potential is poor for open 4f shells, so it melted Y in place of Dy, and only the DFT relaxation tells the two apart. There Dy is trivalent, with its 4f electrons held in the core, so their levels are left out of the gap.", "check_against_measurements": "This method missed its check: for six elements, differences between mean shifts were 0.32 V off, where 0.25 was allowed and predicting no change gives 0.44. That supports a large change's direction, and not its size. The other quantities are unchecked. Measured with Dy alone, in other stacks: about −0.25 V from a 1 nm cap, of which an unknown share reached the interface (Van Elshocht et al., Journal of Vacuum Science and Technology B 27, 209, 2009).", "limits": "There is no silicon channel, gate metal or fixed charge, and the layer was put at the interface by hand. The potentials have no explicit long-range electrostatics. PET-MAD's energies favour large dipoles more than r²SCAN's do, so it probably exaggerates differences between layers. The slab's free faces can set its gap. The melt's height is fixed by an assumed volume for each oxide, which the added thickness mostly repeats.", "note": "This is one small glass. Its step scatters from glass to glass by 0.6 to 1.2 V, depending on the layer, so only the mean of many is a prediction. A state's shares are as our DFT code divides it among the atoms, and another division would give other shares.", "caution": "Some of these results are doubtful; see the notes after them.", "zero_of_the_shifts": "The blank only adds HfO₂ to HfO₂, which should shift nothing, yet its vacuum step lies 0.26 ± 0.05 V from that of the stack with no layer, for an unknown cause. So the zero of these shifts is unsure by about that much, and those from the blank were mostly more negative than the measured ones.", "threshold_shift_of_all_cells_V": {"mean": -0.479, "standard_error": 0.073, "cells": 128, "mean_from_the_stack_with_no_layer": -0.215}, "r2SCAN": {"vacuum_step_hafnia_less_silica_eV": -1.839, "slab_gap_eV": 3.905, "highest_filled_state_shares": {"Si": 0.05, "O": 0.95, "Hf": 0.0, "La": 0.0, "Dy": 0.01}, "lowest_empty_state_shares": {"Si": 0.0, "O": 0.4, "Hf": 0.6, "La": 0.0, "Dy": 0.0}, "threshold_shift_V": 0.591, "largest_force_left_eV_per_angstrom": 0.088, "dopants": {"Dy": {"effective_coordination_number": 5.72, "oxygen_bond_angstrom": 2.261, "share_of_its_oxygens_on_Si": 0.57, "share_of_its_oxygens_on_Hf": 0.38}, "La": {"effective_coordination_number": 4.92, "oxygen_bond_angstrom": 2.387, "share_of_its_oxygens_on_Si": 0.32, "share_of_its_oxygens_on_Hf": 0.63}}, "Si_O_Si_bridges": 42, "oxygens_on_one_Si": 12, "O_O_bonds": 0}, "structure_from_the_learned_potentials": {"cell_angstrom": [10.5, 10.5, 29.0], "elements": "Si O O O O O O Si O Si O O Si O Si Si O O O O O O O Si O Si Si Si O Si O O Si O Si O O O Si Si O O O O O O Si Si O O O O O O Si Si O O O O O Si Si O O O O Si O Si O Si Hf O O Hf O O Hf Hf Hf O O Hf O O Hf O O O O O O Hf Hf O O Hf O O O O O O O O Hf O O Hf O O Hf Hf O O Hf O O O O O O Hf O Hf O O O Hf O O O Hf Hf Hf Hf O O O O O Hf Hf La O O O Dy O O Dy La O Dy O O O O La Dy La O O", "tags": "11101010101011101001100101010110001111101001011000011100110100110100000121111222111222112121221211121112111222122122121122212111121221212121222211111111111111111111", "positions_angstrom": [[5.509, 4.476, 12.793], [3.226, 9.777, 10.796], [8.808, 8.78, 11.855], [4.388, 4.452, 5.98], [2.798, 7.254, 11.487], [7.135, 4.186, 5.913], [1.46, 1.056, 11.29], [8.097, 5.47, 6.289], [6.801, 5.228, 13.38], [2.338, 1.19, 5.725], [6.148, 1.466, 9.766], [5.652, 2.505, 7.358], [6.224, 7.862, 9.422], [7.212, 6.637, 9.659], [10.236, 8.525, 12.756], [0.326, 8.301, 8.35], [4.684, 5.393, 11.721], [5.387, 7.601, 7.958], [7.51, 8.94, 6.891], [7.038, 9.042, 18.099], [0.176, 7.187, 13.542], [2.685, 3.723, 7.693], [7.8, 0.941, 7.482], [0.093, 1.563, 10.492], [9.202, 10.196, 5.336], [5.753, 1.605, 11.363], [0.176, 9.542, 5.667], [2.107, 1.83, 16.417], [9.549, 5.746, 5.588], [2.98, 0.88, 10.817], [7.2, 9.193, 9.728], [5.148, 8.707, 5.696], [6.307, 1.23, 8.13], [0.181, 9.492, 7.282], [2.14, 8.567, 10.759], [3.963, 4.395, 16.642], [9.584, 8.257, 9.357], [5.133, 7.829, 10.607], [7.382, 5.134, 9.056], [5.132, 10.328, 5.952], [4.525, 4.082, 14.023], [1.743, 5.409, 5.752], [5.978, 4.854, 8.194], [9.816, 2.495, 11.478], [0.517, 6.892, 7.56], [3.334, 1.736, 9.48], [3.368, 4.174, 15.166], [0.481, 6.482, 5.986], [0.49, 7.967, 5.2], [2.345, 2.781, 5.267], [3.814, 0.568, 5.407], [6.378, 0.448, 12.255], [1.69, 8.423, 9.23], [6.05, 3.109, 12.007], [2.765, 4.144, 6.122], [6.256, 7.944, 6.628], [7.828, 4.218, 10.254], [4.021, 7.462, 16.093], [8.501, 5.274, 7.864], [4.132, 1.439, 11.821], [6.557, 0.323, 5.29], [7.849, 10.387, 6.22], [4.408, 6.992, 11.761], [9.57, 0.255, 10.151], [1.267, 0.123, 5.095], [0.803, 2.349, 9.219], [5.297, 0.058, 7.578], [2.272, 2.344, 8.438], [1.971, 1.234, 7.308], [5.749, 4.013, 6.804], [7.004, 6.656, 6.009], [8.763, 9.319, 10.26], [9.995, 2.264, 23.47], [6.968, 2.507, 18.268], [4.7, 4.056, 20.044], [0.526, 5.827, 19.702], [9.101, 3.222, 16.834], [3.597, 4.013, 23.896], [2.154, 7.512, 22.374], [4.745, 5.761, 23.462], [3.308, 4.202, 18.551], [8.414, 7.223, 16.159], [1.814, 9.338, 18.141], [9.993, 5.763, 23.478], [5.995, 5.762, 21.878], [6.037, 0.511, 23.844], [9.516, 2.335, 15.134], [8.797, 0.436, 15.75], [8.845, 7.515, 23.905], [2.216, 5.218, 14.788], [8.848, 0.52, 23.904], [1.985, 0.558, 20.196], [8.846, 4.012, 23.9], [4.744, 9.259, 23.468], [0.453, 9.188, 19.649], [0.744, 9.257, 21.893], [7.193, 0.467, 20.198], [8.297, 4.105, 18.467], [9.637, 5.738, 18.103], [0.788, 4.015, 23.843], [4.081, 2.214, 18.554], [1.801, 5.676, 18.122], [1.926, 4.029, 20.198], [3.272, 9.26, 22.08], [9.762, 9.058, 17.876], [4.613, 7.53, 13.278], [2.906, 7.488, 17.749], [8.524, 2.265, 22.081], [0.788, 0.514, 23.843], [7.41, 7.514, 22.371], [10.075, 0.672, 19.468], [3.597, 7.512, 23.895], [9.996, 9.263, 23.48], [5.865, 5.715, 19.8], [8.523, 9.266, 22.094], [3.269, 5.762, 22.079], [0.705, 2.284, 19.772], [0.751, 2.262, 21.887], [7.203, 4.093, 20.263], [6.91, 7.491, 20.21], [0.743, 5.766, 21.891], [3.276, 2.261, 22.086], [6.038, 4.018, 23.843], [5.705, 2.264, 19.807], [3.597, 0.51, 23.899], [5.972, 9.327, 19.791], [4.215, 6.171, 18.773], [9.749, 7.519, 19.875], [3.15, 0.605, 16.633], [7.411, 0.515, 22.376], [1.792, 7.509, 20.118], [8.522, 5.765, 22.09], [6.037, 7.508, 23.839], [8.42, 7.498, 18.173], [7.408, 4.015, 22.371], [3.331, 0.244, 18.695], [4.744, 2.262, 23.475], [1.695, 2.573, 17.849], [5.998, 2.268, 21.892], [7.053, 5.728, 18.155], [0.787, 7.514, 23.852], [5.998, 9.258, 21.886], [2.159, 4.011, 22.37], [2.16, 0.511, 22.372], [10.342, 5.753, 15.681], [2.752, 2.653, 15.181], [4.289, 8.932, 18.659], [8.112, 2.065, 13.781], [7.864, 10.4, 13.742], [0.719, 1.289, 15.802], [0.86, 8.894, 11.661], [8.426, 3.798, 12.333], [8.279, 0.556, 17.928], [1.353, 7.556, 16.214], [2.526, 7.35, 14.266], [9.844, 4.07, 14.202], [6.157, 9.456, 14.792], [9.983, 9.652, 13.877], [4.744, 0.443, 20.118], [4.225, 0.064, 14.237], [0.437, 9.548, 15.888], [6.163, 7.209, 15.231], [2.377, 9.508, 14.382], [9.888, 3.789, 19.706]]}, "structure_after_r2SCAN": {"cell_angstrom": [10.5, 10.5, 29.0], "elements": "Si O O O O O O Si O Si O O Si O Si Si O O O O O O O Si O Si Si Si O Si O O Si O Si O O O Si Si O O O O O O Si Si O O O O O O Si Si O O O O O Si Si O O O O Si O Si O Si Hf O O Hf O O Hf Hf Hf O O Hf O O Hf O O O O O O Hf Hf O O Hf O O O O O O O O Hf O O Hf O O Hf Hf O O Hf O O O O O O Hf O Hf O O O Hf O O O Hf Hf Hf Hf O O O O O Hf Hf La O O O Dy O O Dy La O Dy O O O O La Dy La O O", "tags": "11101010101011101001100101010110001111101001011000011100110100110100000121111222111222112121221211121112111222122122121122212111121221212121222211111111111111111111", "positions_angstrom": [[5.549, 4.575, 12.617], [3.237, 9.81, 10.815], [8.779, 8.806, 11.76], [4.388, 4.452, 5.98], [2.813, 7.265, 11.376], [7.135, 4.186, 5.913], [1.441, 1.061, 11.254], [8.097, 5.47, 6.289], [6.835, 5.317, 13.23], [2.338, 1.19, 5.725], [6.146, 1.484, 9.751], [5.652, 2.505, 7.358], [6.242, 7.898, 9.384], [7.201, 6.656, 9.658], [10.221, 8.556, 12.619], [0.326, 8.301, 8.35], [4.779, 5.464, 11.484], [5.387, 7.601, 7.958], [7.51, 8.94, 6.891], [7.039, 9.157, 17.832], [0.136, 7.219, 13.405], [2.685, 3.723, 7.693], [7.8, 0.941, 7.482], [0.082, 1.556, 10.44], [9.202, 10.196, 5.336], [5.723, 1.657, 11.326], [0.176, 9.542, 5.667], [2.165, 1.904, 16.142], [9.549, 5.746, 5.588], [2.966, 0.908, 10.812], [7.214, 9.236, 9.63], [5.148, 8.707, 5.696], [6.307, 1.23, 8.13], [0.181, 9.492, 7.282], [2.162, 8.598, 10.68], [4.005, 4.492, 16.414], [9.586, 8.223, 9.342], [5.159, 7.966, 10.567], [7.372, 5.157, 9.038], [5.132, 10.328, 5.952], [4.518, 4.289, 13.819], [1.743, 5.409, 5.752], [5.978, 4.854, 8.194], [9.776, 2.44, 11.44], [0.517, 6.892, 7.56], [3.337, 1.724, 9.461], [3.372, 4.275, 14.953], [0.481, 6.482, 5.986], [0.49, 7.967, 5.2], [2.345, 2.781, 5.267], [3.814, 0.568, 5.407], [6.318, 0.485, 12.213], [1.73, 8.48, 9.15], [6.049, 3.158, 11.928], [2.765, 4.144, 6.122], [6.256, 7.944, 6.628], [7.81, 4.204, 10.2], [4.008, 7.542, 15.884], [8.501, 5.274, 7.864], [4.102, 1.52, 11.802], [6.557, 0.323, 5.29], [7.849, 10.387, 6.22], [4.428, 7.035, 11.632], [9.586, 0.25, 10.048], [1.267, 0.123, 5.095], [0.803, 2.37, 9.2], [5.297, 0.058, 7.578], [2.272, 2.344, 8.438], [1.971, 1.234, 7.308], [5.749, 4.013, 6.804], [7.004, 6.656, 6.009], [8.761, 9.337, 10.171], [9.998, 2.367, 23.177], [6.966, 2.616, 17.977], [4.723, 4.149, 19.77], [0.524, 5.913, 19.426], [9.17, 3.292, 16.61], [3.6, 4.116, 23.604], [2.158, 7.615, 22.082], [4.749, 5.864, 23.17], [3.32, 4.297, 18.296], [8.438, 7.319, 15.932], [1.812, 9.472, 17.864], [9.996, 5.867, 23.186], [5.998, 5.865, 21.585], [6.04, 0.614, 23.552], [9.574, 2.4, 14.914], [8.882, 0.496, 15.549], [8.849, 7.618, 23.613], [2.178, 5.283, 14.626], [8.852, 0.623, 23.612], [1.994, 0.666, 19.93], [8.85, 4.115, 23.608], [4.747, 9.362, 23.176], [0.458, 9.297, 19.377], [0.748, 9.36, 21.601], [7.188, 0.573, 19.915], [8.295, 4.206, 18.182], [9.613, 5.844, 17.877], [0.791, 4.118, 23.55], [4.104, 2.31, 18.278], [1.786, 5.736, 17.853], [1.936, 4.118, 19.927], [3.276, 9.363, 21.788], [9.765, 9.159, 17.646], [4.613, 7.523, 13.16], [2.888, 7.587, 17.517], [8.527, 2.368, 21.788], [0.792, 0.617, 23.55], [7.413, 7.617, 22.079], [10.082, 0.778, 19.216], [3.6, 7.615, 23.603], [9.999, 9.366, 23.188], [5.87, 5.815, 19.505], [8.526, 9.369, 21.801], [3.272, 5.865, 21.787], [0.713, 2.386, 19.489], [0.755, 2.366, 21.595], [7.224, 4.208, 19.973], [6.926, 7.588, 19.917], [0.746, 5.87, 21.599], [3.279, 2.364, 21.794], [6.041, 4.122, 23.551], [5.717, 2.359, 19.518], [3.601, 0.613, 23.607], [5.962, 9.425, 19.505], [4.198, 6.267, 18.535], [9.767, 7.62, 19.631], [3.217, 0.692, 16.376], [7.414, 0.618, 22.084], [1.81, 7.61, 19.81], [8.525, 5.868, 21.798], [6.04, 7.611, 23.546], [8.425, 7.617, 17.931], [7.411, 4.118, 22.079], [3.335, 0.351, 18.435], [4.747, 2.365, 23.183], [1.725, 2.639, 17.572], [6.001, 2.371, 21.6], [7.029, 5.819, 17.837], [0.79, 7.617, 23.56], [6.001, 9.361, 21.594], [2.162, 4.115, 22.078], [2.164, 0.614, 22.08], [10.37, 5.813, 15.495], [2.819, 2.74, 14.928], [4.28, 9.03, 18.404], [8.078, 2.136, 13.67], [7.895, 10.442, 13.606], [0.789, 1.356, 15.525], [0.85, 8.89, 11.532], [8.444, 3.848, 12.236], [8.286, 0.661, 17.686], [1.352, 7.63, 16.018], [2.517, 7.405, 14.078], [9.88, 4.13, 13.995], [6.23, 9.444, 14.627], [10.019, 9.726, 13.69], [4.749, 0.546, 19.848], [4.282, 0.023, 14.079], [0.46, 9.634, 15.674], [6.186, 7.183, 15.067], [2.364, 9.548, 14.201], [9.895, 3.878, 19.422]]}, "notes_on_the_results": {"known_limit": "Where our DFT code holds a lanthanide's 4f shell in the core, it uses pslibrary's PAW files with an added f projector. That projector was set by agreement with VASP, so a repeat in VASP isn't wholly independent. "}, "run_times": ["melt and quench of 2 cells with the learned potential PET-MAD, 64 runs (164 atoms): 2,774 to 5,912 s each on 4 vCPUs (AMD EPYC, Intel Xeon).", "r²SCAN relaxation in our DFT code, 128 runs (164 atoms): 111 to 2,070 s each on 16 vCPUs (AMD EPYC, Intel Xeon).", "HSE06 single point in our DFT code, 4 runs (164 atoms): 469 to 1,177 s each on 16 vCPUs (AMD EPYC, Intel Xeon)."]}